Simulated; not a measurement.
{"film": "amorphous In–Ga oxide (In:Ga = 1:1)", "defect": "one H in an oxygen vacancy", "method": "Plane-wave PAW DFT in VASP 6.6.1, with the potentials In_d, Ga_d_GW, Zn, O and H, at 450 eV, in a periodic amorphous cell of about 72 metal atoms, made self-consistent at the one k-point (¼, ¼, ¼). Each run begins with a rough one in PBEsol, which in a charged cell gives a BRMIX warning, as it starts from neutral atoms. Every run is a single point at a structure that r²SCAN relaxed in our DFT code, in a cell that a learned potential had quenched. A defect's structure is a minimum from a search about one site. It needn't be the lowest there, nor its charge the stable one. The cell has one defect for about 100 O, and a uniform background cancels any charge. Its O are matched to the perfect film's by the least movement, which also names any vacant site, and a distance from the defect is from the nearest of that site and its H. r²SCAN and LAK are meta-GGAs, and HSE06 is a screened hybrid. A shift is a core electron's binding energy, as XPS sees it, less its element's mean in the perfect cell. An initial-state shift has no hole, and is that of the depth of r²SCAN's 1s level, for the metals too. A shift with the hole comes from the cost in total energy of taking an electron from one atom's O 1s, In 3d, Ga 2p or Zn 2p shell and out of the cell, while the valence electrons relax, without spin, and the atoms and the other core electrons are held. That cost less the 1s level's depth is set against its mean over eight O, or two atoms of that metal, drawn at random from the perfect cell, and the difference is added to the initial-state shift. A defect's cell is aligned with the perfect one on the levels of the half of the atoms that lie furthest from the defect. The atoms described are any hydroxyl's O, the nearest metal to any H on metal and, where electrons are trapped, the nearby metal or pair of metals whose spheres gain most s electrons in r²SCAN. Beside an H, those must also match the metals that hold the electrons in our DFT code. If that leaves no O or no metal, the most changed one is added, which is that within 4 Å whose 1s level the defect moves most, up or down. In, Ga and Zn count as bonded to O within 2.65, 2.35 and 2.5 Å, and to H within 2.45, 2.2 and 2.25, and H to O within 1.3.", "film's_making": "The film is modelled by 8 cubic, periodic and stoichiometric cells of 180 atoms, with no surface and no hydrogen of their own. A learned potential cooled each from a melt, at 10 K/ps from 1,900 to 700 K, at no pressure. r²SCAN relaxed the cells to zero pressure, though a cube keeps a shear stress of about 1 GPa, and aged them: it put a vacancy (neutral, and +2) or a proton at each O, or a hydride beside each metal atom, relaxed, undid that and relaxed again, and kept any form that was over 0.04 eV lower with no O–O or metal–metal bond. A wider search can still find lower ones. A sputtered or ALD film isn't made so, and its structure may differ.", "known_errors": "An initial-state shift can have the wrong sign beside a defect: in our first 450 or so defects, r²SCAN's hole added 0.4 to 1.0 eV at a hydroxyl, and took 0.3 to 1.0 eV from a metal with trapped electrons, 0.2 ± 0.1 from a hydride's metal and 0.1 ± 0.2 from an O beside a vacancy. Beside a charged defect that was alone, with no free carriers, the shifts would be roughly 0.2 eV higher for each positive charge and lower for each negative one, which can be 100% of them, and that isn't added. The few drawn atoms leave the zero of the shifts with a hole unsure by about 0.04 eV, or 8% of a shift of 0.5 eV. In five defects' cells, a cutoff of 600 eV or four k-points moved r²SCAN's shifts by at most 0.01 eV, or 2% of their mean size. Between gases, such shifts were within about 5% of those of PySCF with all electrons, though each metal had only two or three gases. No larger cell was tried, and no second code has repeated a film.", "lab_check": "Against hydroxyls' measured O 1s shifts in eight crystalline hydroxides and oxyhydroxides, r²SCAN's were 14% (0.16 eV) off on average, mostly too small, which passes our bar of 25%. LAK's and HSE06's were 12% off. In amorphous InGaZnO₄, ZnGa₂O₄ and ZnAl₂O₄, seven separations of O 1s from a metal's line, less the same in that metal's own oxide, were 92% (0.23 eV) off in r²SCAN, which misses that bar, though the sources themselves scatter by 0.1 to 0.3 eV. The shifts of metal–metal bonds in GaSe and InSe had the right sign and were 33% too small, but are too few for a test. No shift at a vacancy or a hydride was checked.", "series": "XPS shifts: single H atoms in oxygen vacancies in amorphous In–Ga oxide (In:Ga = 1:1)", "cell": {"name": "cell 8, site 169", "atoms_with_no_defect": "In36 Ga36 O108", "side_Å": 13.16, "film's_density_g/cm³": 6.02}, "charge": "−1", "hydrogen_is": "H on metal", "metals_about_the_vacant_site_in_the_perfect_film": "In2Ga2", "atoms_within_4_Å_of_the_defect_or_described_below,_by_their_numbers_in_this_cell,_xyz_in_Å": "the vacant site: 0.38 0.19 0.15; H 179: 0.00 0.00 0.00; Ga 54: -0.46 -1.14 1.18; In 17: 0.49 -0.11 -1.95; O 111: 2.12 0.86 -0.72; In 6: 0.79 2.37 0.05; Ga 66: 2.48 0.09 1.01; O 78: 1.24 -0.53 2.16; O 149: -1.45 0.21 2.11; O 155: -2.30 0.95 -0.74; O 82: -1.80 -1.93 0.03; O 126: 1.01 -2.08 -1.38; O 125: -0.07 2.00 -2.04; O 150: 0.20 2.56 2.10; O 166: 2.74 1.81 1.65; O 174: -1.05 -1.32 -2.85; In 3: -2.81 -0.94 -1.63; In 33: -3.24 0.80 1.07; Ga 39: -1.86 2.49 -1.66; O 101: 3.66 -1.08 0.20; Ga 37: -0.80 1.49 3.31; O 87: -0.95 3.62 -0.17; O 75: 1.43 0.54 -3.64; Ga 65: -0.23 -3.12 -2.46; Ga 52: 0.12 -3.51 1.89", "about_this_form": ["A wider search in r²SCAN has since found a lower form at this site and charge.", "Its H is bonded as at charge +1, and metals nearby trap the two further electrons. Except in Ga-rich films with no In, such forms nearly always lie over their site's form at +1 in HSE06, even with the Fermi level at the conduction edge."], "atoms": [{"line": "O 1s of atom 82", "is": "the most changed O within 4 Å", "neighbours_(and_how_many_O_each_metal_has)": "Ga at 1.94 Å (3 O), In at 2.13 Å (5 O), In at 2.17 Å (6 O)", "from_the_defect_Å": 2.64, "in_the_perfect_film": "Ga at 1.81 Å (4 O), Ga at 1.85 Å (4 O), In at 2.21 Å (5 O)", "moved_from_there_Å": 1.61, "initial-state_shift_in_r²SCAN_eV": -0.66, "of_which_the_change_from_the_perfect_film_eV": -1.21, "shift_with_the_hole_eV": {"r²SCAN": -1.13, "LAK": -1.2, "HSE06": -1.19}}, {"line": "Ga 2p of atom 54", "is": "the nearest metal to an H on metal", "neighbours": "O at 1.92, 1.94 and 2.05 Å; H at 1.70 Å; nearest metal Ga at 2.54 Å", "from_the_defect_Å": 1.7, "in_the_perfect_film": "O at 1.81, 1.81, 1.82 and 1.86 Å; nearest metal Ga at 2.82 Å", "moved_from_there_Å": 0.6, "initial-state_shift_in_r²SCAN_eV": -0.09, "of_which_the_change_from_the_perfect_film_eV": 0.01, "shift_with_the_hole_eV": {"r²SCAN": -0.74, "LAK": -0.78, "HSE06": -0.78}}, {"line": "Ga 2p of atom 52", "is": "a metal with a share of the trapped electrons", "neighbours": "O at 1.87, 1.97 and 2.04 Å; nearest metal Ga at 2.54 Å", "from_the_defect_Å": 3.99, "in_the_perfect_film": "O at 1.80, 1.85, 1.87 and 1.91 Å; nearest metal Ga at 3.03 Å", "moved_from_there_Å": 0.25, "s_electrons_gained_in_r²SCAN": 0.16, "initial-state_shift_in_r²SCAN_eV": -0.01, "of_which_the_change_from_the_perfect_film_eV": -0.37, "shift_with_the_hole_eV": {"r²SCAN": -0.51, "LAK": -0.52, "HSE06": -0.57}}], "other_atoms_within_4_Å": {"columns": "the atom (and its neighbours), its distance from the defect in Å, its initial-state shift in r²SCAN, and the change in that from the perfect film, in eV", "rows": ["In 17 (5 O and 1 H, was 6 O) 2.01 -0.27 0.26", "O 111 (In3Ga) 2.06 0.38 0.92", "In 6 (6 O, was 7 O) 2.21 0.15 0.36", "Ga 66 (4 O, was 5 O) 2.27 0.31 0.16", "O 78 (InGa2) 2.30 0.14 0.05", "O 149 (InGa2) 2.57 -0.24 -0.35", "O 155 (In2Ga) 2.59 -0.56 -0.10", "O 126 (In2Ga) 2.69 -0.29 0.01", "O 125 (In3Ga) 2.86 -0.25 0.21", "O 150 (In3Ga) 3.07 -0.06 0.20", "O 166 (In3Ga) 3.24 -0.03 0.10", "O 174 (In3Ga) 3.31 0.17 -0.14", "In 3 (6 O) 3.38 0.09 -0.21", "In 33 (5 O) 3.51 -0.42 -0.08", "Ga 39 (5 O) 3.52 -0.47 -0.06", "O 101 (In3Ga) 3.52 0.48 0.07", "Ga 37 (5 O) 3.61 0.22 0.07", "O 87 (In2Ga2) 3.69 -0.21 -0.11", "O 75 (In2Ga) 3.95 -0.63 0.11", "Ga 65 (5 O) 3.98 0.15 -0.11"]}, "initial-state_shifts_in_r²SCAN_of_the_cell's_107_O": {"mean_change_from_the_perfect_film_of_the_13_within_4_Å_eV": -0.02, "greatest_eV": {"here": 0.95, "at_the_same_sites_in_the_perfect_film": 0.91}, "number_over_+0.8_eV": {"here": 1, "at_the_same_sites_in_the_perfect_film": 3}}, "rough_addition_to_the_shifts_beside_the_defect_if_it_were_alone,_with_no_background_or_free_carriers,_as_a_point_charge_in_the_film's_calculated_static_permittivity_eV": -0.2, "mean_seconds_for_one_hole_on_16_vCPUs,_with_the_last_two_starting_from_r²SCAN's_orbitals": {"the start in PBEsol": 263, "r²SCAN": 416, "LAK": 620, "HSE06": 2590}, "run_times": ["r²SCAN ground state, with core levels and field gradients, in VASP, 2 runs (180 atoms): 561 to 702 s each on 16 vCPUs (AMD EPYC, Intel Xeon).", "single points with a core hole in r²SCAN, then LAK, then HSE06, in VASP, 3 runs (180 atoms): 3,721 to 4,177 s each on 16 vCPUs (AMD EPYC, Intel Xeon).", "LAK ground state, with core levels and field gradients, in VASP (180 atoms): 988 s on 16 vCPUs (Intel Xeon).", "HSE06 ground state, with core levels and field gradients, in VASP (180 atoms): 3,037 s on 16 vCPUs (Intel Xeon)."]}